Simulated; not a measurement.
{"film": "amorphous Ga–Zn oxide (Ga:Zn = 1:2)", "defect": "an oxygen vacancy", "method": "Plane-wave PAW DFT in VASP 6.6.1, with the potentials In_d, Ga_d_GW, Zn, O and H, at 450 eV, in a periodic amorphous cell of about 72 metal atoms, made self-consistent at the one k-point (¼, ¼, ¼). Each run begins with a rough one in PBEsol, which in a charged cell gives a BRMIX warning, as it starts from neutral atoms. Every run is a single point at a structure that r²SCAN relaxed in our DFT code, in a cell that a learned potential had quenched. A defect's structure is a minimum from a search about one site. It needn't be the lowest there, nor its charge the stable one. The cell has one defect for about 100 O, and a uniform background cancels any charge. Its O are matched to the perfect film's by the least movement, which also names any vacant site, and a distance from the defect is from the nearest of that site and its H. The O K edge is the absorption of X-rays by one O's 1s electron, in the dipole approximation, as the mean of three polarisations. The cell is made self-consistent, without spin, with a whole 1s electron or half of one taken from that O and from the cell, in the meta-GGA r²SCAN or LAK. With that density held, the empty levels are found at four special k-points. A line's energy is its level, plus the cost in total energy of the whole hole in the same functional, plus one constant for each method, which puts crystalline ZnO's highest peak at 537.6 eV, the median of seven published spectra, which span 1.1 eV. Lines are Gaussians, 1 eV wide at half height, and there are no vibrations or excitations of a second electron. Everything is for 528 to 548 eV. The edge is where the cross-section first reaches 0.25 Mb, the mean energy is weighted by it, and a peak is a maximum that stands out by 3% of the highest. An initial-state shift is the depth of r²SCAN's 1s level with no hole, less the mean in the perfect cell. For that, the levels of the half of the atoms that lie furthest from the defect are aligned with the perfect cell's. The O is the hydroxyl's, or at a vacancy the one within 4 Å whose level the vacancy changes most, up or down. It's compared with the O at the same site of the perfect film. A film's spectrum would be the mean over all its O. In, Ga and Zn count as bonded to O within 2.65, 2.35 and 2.5 Å, and to H within 2.45, 2.2 and 2.25, and H to O within 1.3.", "film's_making": "The film is modelled by 7 cubic, periodic and stoichiometric cells of 156 atoms, with no surface and no hydrogen of their own. A learned potential cooled each from a melt, at 30 K/ps from 1,900 to 700 K, at no pressure. Most compositions were cooled more slowly, but those like this one then tend to crystallise. 1 more of this film's cells was dropped for beginning to crystallise. r²SCAN relaxed the cells to zero pressure, though a cube keeps a shear stress of about 1 GPa, and aged them: it put a vacancy (neutral, and +2) or a proton at each O, or a hydride beside each metal atom, relaxed, undid that and relaxed again, and kept any form that was over 0.04 eV lower with no O–O or metal–metal bond. A wider search can still find lower ones. A sputtered or ALD film isn't made so, and its structure may differ.", "known_errors": "At three sites in r²SCAN with a whole hole, a 3×3×3 mesh in place of the four k-points changed the cross-section by 1% on average, and moved the edge and peaks by at most 0.1 eV, though a faint peak can come or go. No larger cell was tried, and no second code has repeated a spectrum.", "lab_check": "Six measured peaks of crystalline β-Ga₂O₃, In₂O₃ and Mg(OH)₂ were compared with our nearest ones. On the scale that we had fixed beforehand, from the highest peaks of ZnO and MgO, r²SCAN's with a whole hole were 1.0 eV off on average, or 30% of the peaks' spacing, which misses our bar of 15%. That matched different peaks of MgO, so after seeing the spectra we set the scale here on ZnO alone. On it the miss is 0.5 eV (15%) with a whole hole in either functional, which is no fresh test. Half a hole does as well on the oxides, but gives no separate first peak in the hydroxide. The heights weren't checked, and we found no measured spectrum of a film like these or of a defect.", "series": "O K edges: oxygen vacancies in amorphous Ga–Zn oxide (Ga:Zn = 1:2)", "cell": {"name": "cell 5, site 116", "atoms_with_no_defect": "Ga24 Zn48 O84", "side_Å": 12.67, "film's_density_g/cm³": 5.14}, "charge": "0", "metals_about_the_vacant_site_in_the_perfect_film": "Ga2Zn", "atoms_within_4_Å_of_the_defect_or_described_below,_by_their_numbers_in_this_cell,_xyz_in_Å": "the vacant site: 0.00 0.00 0.00; Zn 46: 1.46 0.10 0.30; Ga 13: -0.48 -0.16 1.88; Ga 1: -0.10 0.52 -2.31; O 122: 1.54 1.14 -1.61; O 132: -1.91 0.31 -1.97; O 142: 0.66 -1.15 -2.64; O 148: 0.50 2.98 -0.16; O 130: -2.17 0.61 2.20; Zn 35: -2.63 -1.33 -1.19; O 151: 3.11 -0.75 -0.46; O 96: -1.58 -1.88 2.15; Zn 52: -0.74 -3.13 0.97; O 114: 2.59 1.57 1.46; O 84: -1.52 -2.87 -0.92; O 139: -0.09 2.17 2.62; Ga 20: 1.19 2.83 1.55; O 76: 0.36 -0.36 3.56; Zn 33: 0.01 -2.96 -2.10; O 116: 1.09 -3.07 1.66; Zn 48: 2.63 -1.41 -2.27; Ga 6: 1.98 2.98 -1.42; O 87: -3.72 -1.09 0.31; Zn 62: -1.93 2.66 2.27", "O": "atom 132", "is": "the most changed O within 4 Å", "neighbours_(and_how_many_O_each_metal_has)": "Ga at 1.85 Å (4 O), Ga at 1.92 Å (4 O), Zn at 1.96 Å (4 O)", "from_the_defect_Å": 2.76, "in_the_perfect_film": "Ga at 1.86 Å (4 O), Ga at 1.87 Å (4 O), Zn at 1.96 Å (4 O)", "moved_from_there_Å": 0.29, "initial-state_shift_in_r²SCAN_eV": 0.44, "of_which_the_change_from_the_perfect_film_eV": 0.5, "absorption_in_the_perfect_film": {"cross-section_in_Mb_at_every_0.5_eV_from_528_eV": {"r²SCAN, whole hole": "0.00 0.00 0.00 0.00 0.00 0.00 0.01 0.03 0.10 0.23 0.43 0.73 1.03 0.96 0.70 0.59 0.68 0.82 0.93 1.00 1.09 1.14 1.04 0.82 0.62 0.52 0.47 0.46 0.45 0.39 0.34 0.34 0.33 0.31 0.30 0.29 0.31 0.31 0.32 0.34 0.35", "r²SCAN, half a hole": "0.00 0.00 0.00 0.00 0.00 0.01 0.03 0.07 0.13 0.22 0.35 0.62 0.89 0.88 0.70 0.61 0.66 0.76 0.81 0.91 1.13 1.36 1.41 1.25 1.04 0.81 0.68 0.64 0.58 0.49 0.48 0.46 0.41 0.37 0.36 0.37 0.35 0.35 0.38 0.40 0.39", "LAK, whole hole": "0.00 0.00 0.00 0.00 0.00 0.00 0.01 0.04 0.13 0.28 0.50 0.82 1.01 0.85 0.64 0.60 0.69 0.79 0.87 0.94 1.04 1.07 0.98 0.80 0.63 0.51 0.46 0.46 0.45 0.38 0.33 0.33 0.32 0.30 0.29 0.28 0.30 0.31 0.32 0.33 0.33"}, "peaks_in_eV_(and_Mb)": {"r²SCAN, whole hole": "534.1 (1.05), 538.4 (1.14)", "r²SCAN, half a hole": "534.2 (0.93), 538.8 (1.43)", "LAK, whole hole": "534.0 (1.01), 538.4 (1.07)"}, "edge_eV": {"r²SCAN, whole hole": 532.55, "r²SCAN, half a hole": 532.67, "LAK, whole hole": 532.42}, "mean_energy_eV": {"r²SCAN, whole hole": 538.77, "r²SCAN, half a hole": 539.22, "LAK, whole hole": 538.71}}, "absorption_with_the_defect": {"cross-section_in_Mb_at_every_0.5_eV_from_528_eV": {"r²SCAN, whole hole": "0.00 0.00 0.00 0.00 0.00 0.00 0.01 0.04 0.15 0.33 0.59 0.84 1.07 1.14 0.99 0.85 0.77 0.76 0.82 0.82 0.83 0.83 0.73 0.60 0.52 0.43 0.39 0.43 0.48 0.44 0.37 0.35 0.34 0.35 0.35 0.35 0.36 0.36 0.35 0.33 0.35", "r²SCAN, half a hole": "0.00 0.00 0.00 0.00 0.00 0.00 0.02 0.07 0.17 0.31 0.47 0.66 0.93 1.08 1.03 0.92 0.82 0.88 0.95 0.96 1.04 1.10 1.02 0.87 0.70 0.56 0.53 0.60 0.60 0.53 0.47 0.44 0.45 0.43 0.41 0.41 0.41 0.39 0.37 0.38 0.41", "LAK, whole hole": "0.00 0.00 0.00 0.00 0.00 0.00 0.01 0.06 0.17 0.38 0.66 0.90 1.08 1.05 0.91 0.84 0.75 0.75 0.79 0.77 0.77 0.78 0.69 0.59 0.51 0.42 0.38 0.40 0.46 0.44 0.38 0.35 0.33 0.34 0.34 0.34 0.35 0.35 0.34 0.33 0.34"}, "peaks_in_eV_(and_Mb)": {"r²SCAN, whole hole": "534.4 (1.14), 538.3 (0.84), 542.0 (0.48)", "r²SCAN, half a hole": "534.5 (1.08), 538.5 (1.10), 541.8 (0.62)", "LAK, whole hole": "534.2 (1.10), 537.0 (0.79), 542.1 (0.46)"}, "edge_eV": {"r²SCAN, whole hole": 532.3, "r²SCAN, half a hole": 532.31, "LAK, whole hole": 532.21}, "mean_energy_eV": {"r²SCAN, whole hole": 538.59, "r²SCAN, half a hole": 538.96, "LAK, whole hole": 538.52}}, "change_from_the_perfect_film_eV": {"edge": {"r²SCAN, whole hole": -0.25, "r²SCAN, half a hole": -0.36, "LAK, whole hole": -0.2}, "mean energy": {"r²SCAN, whole hole": -0.18, "r²SCAN, half a hole": -0.27, "LAK, whole hole": -0.19}}, "run_times": ["r²SCAN ground state, with core levels and field gradients, in VASP, 2 runs (155 to 156 atoms): 369 to 606 s each on 16 vCPUs (AMD EPYC).", "r²SCAN single point with a core hole, and its absorption at that density, in VASP, 2 runs (155 to 156 atoms): 1,124 to 1,314 s each on 16 vCPUs (AMD EPYC).", "r²SCAN single point with half a core hole, and its absorption at that density, in VASP, 2 runs (155 to 156 atoms): 1,538 to 1,561 s each on 16 vCPUs (Intel Xeon).", "LAK single point with a core hole, and its absorption at that density, in VASP, 2 runs (155 to 156 atoms): 1,225 to 2,395 s each on 16 vCPUs (AMD EPYC).", "LAK ground state, with core levels and field gradients, in VASP, 2 runs (155 to 156 atoms): 540 to 920 s each on 16 vCPUs (AMD EPYC)."]}